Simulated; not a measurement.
{"material": "amorphous La₂O₃", "defect": "Ir in place of La", "method": "These results are calculated by density functional theory, in the hybrid HSE06 unless a key names another functional. The film is modelled by 6 periodic cells, with no surface, which were chosen from 9 for a low energy and a wide gap. First the learned potential PET-MAD-S 1.6 quenched them from the melt at about 400 K/ps, with springs to keep hot anions from pairing. r²SCAN then aged each by keeping whichever of over 100 local disturbances lowered it, and r²SCAN+rVV10 relaxed it to zero stress. Plain r²SCAN then relaxed its atoms once more. Each site is a random La atom of a cell. The film only relaxes about the defect, and isn't melted or annealed with it, so an impurity that was there during growth may be bonded otherwise. Our plane-wave PAW DFT code relaxed each charge at fixed volume and spin, first in r²SCAN (500 eV) from distorted starts and from the neighbouring charges' structures, and then in HSE06 (450 eV) from the best of those, at Γ. Spin–orbit coupling and zero-point motion are left out. Charged cells have Kumagai and Oba's correction, and vertical levels that of Gake et al., both in our own code, with the film's dielectric constants from perturbation theory in r²SCAN, at Γ in one to three of its cells.", "known_error": "In our tests, mostly on vacancies, H and main-group guests in oxides and nitrides, a site's thermodynamic level in HSE06 moved by 0.05 eV in VASP at the same structures (root mean square), by 0.2 in a cell four times as large, and by 0.2 with 60% more starts, which moved a mean of six sites by 0.1. Most hardly moved, and a few by 1 eV or more. Those starts moved HSE06's vertical levels by 0.4 eV, and formation energies in both HSE06 and r²SCAN by 0.2, apart from two sites in Si₃N₄. Where we compared them, HSE06's gaps of such cells lay from about 1.5 eV under measured ones (SiO₂ and AlN) to about 1 over (Nb₂O₅), so whether a level near an edge is in a real film's gap isn't settled.", "check_against_measurements": "In HSE06, eleven vertical levels in amorphous oxides were 0.9 eV from measured absorption, photoemission and detrapping energies (root mean square), which misses our bar of 0.6, though an absorption also has the attraction that these leave out. The error in a change was 1.2 eV, against 2.1 for predicting none. HSE06's thermodynamic levels in two silicate glasses failed against redox potentials in melts: under 80% of pairs were in order, and changes were worse than predicting none. A melt compensates each charge and these cells don't, and the errors follow the defect's charge, by about 1 eV for each unit.", "definitions": "A level is the Fermi level at which two relaxed charges are equal in energy, whatever barrier lies between them. A vertical level keeps the atoms of its first charge, and has no attraction between electron and hole. Each method's edges are its own highest filled and lowest empty levels of the same cell with nothing added. They can be tail states, and they and the film's own traps can lie on the miscoordinated atoms that a fast quench leaves. U is the level at which a charge gains an electron less that at which it loses one. It is given only at sites where every carrier is on or beside the defect, and the spin on the Ir changes in both steps with no bond between anions made or broken, so its mean needn't be the difference of the mean levels. A carrier counts as spread if under about half of it lies in a sphere of 15 atoms' volume. So small a cell can't hold a shallow, hydrogen-like state. A state with no unpaired electron is spin-restricted. Each method has its own state of each charge, which is the lowest that it found, except that one with a spread carrier has to be 0.7 eV lower to count, and one with a carrier trapped elsewhere 0.5 eV. Charges that weren't tried can be lower, as the film itself can trap further carriers. A bond is any contact within 0.45 Å of the covalent radii's sum that no third atom bridges at over 80°. Formation energies have the Fermi level at the method's own valence edge, and exchange atoms with fcc Ir and double hcp La. They leave out what the glass itself gained, where undoing the defect shows a gain. If the Ir held all the change, its formal valence would be the charge plus 3. An atom's spin or share is that in its Voronoi cell.", "charges_tried": ["+2", "+1", "0", "−1", "−2"], "site": "4 of 6", "place_angstrom": [11.33, 1.46, 12.9], "bonds_of_the_La_that_was_there_in_r2scan": "O at 2.37, O at 2.39, O at 2.46, O at 2.53, O at 2.53, O at 2.62 Å", "the_host_cells_atoms_by_number_of_bonds_in_r2scan": {"La": {"5": 1, "6": 29, "7": 12}, "O": {"3": 2, "4": 48, "5": 13}}, "structure_before_relaxing_made_from_the_r2scan_host": {"lattice_angstrom": [[11.757, 0.444, 0.135], [0.454, 12.668, -0.64], [0.139, -0.635, 12.331]], "positions_angstrom": {"La1": [8.71, 5.43, 1.19], "La2": [9.55, 11.95, 7.87], "La3": [7.86, 2.36, 2.75], "La4": [1.95, 3.36, 6.98], "La5": [11.93, 8.4, 2.04], "La6": [4.25, 1.99, 0.21], "La7": [7.84, 1.66, 11.31], "La8": [10.74, 0.7, 5.07], "La9": [5.92, 7.7, 11.26], "La10": [7.96, 8.59, 8.49], "La11": [1.58, 0.22, 9.69], "La12": [5.89, 8.88, 5.01], "La13": [4.77, 3.44, 4.09], "La14": [8.48, 4.96, 9.33], "La15": [11.64, 6.86, 7.69], "La16": [9.58, 9.23, 5.08], "La17": [0.75, 4.05, 10.49], "La18": [1.77, 1.39, 3.23], "La19": [6.97, 2.6, 7.31], "La20": [8.02, 5.66, 5.15], "La21": [7.64, 12.29, 4.85], "La22": [10.27, 7.35, 11.23], "La23": [2.16, 4.77, 1.53], "La24": [5.25, -0.96, 9.1], "La25": [11.74, 10.65, 10.45], "La26": [5.3, 6.48, 2.18], "La27": [1.14, 10.42, 6.13], "La28": [3.4, 10.69, 11.77], "La29": [4.45, 4.34, 10.56], "La30": [5.99, 12.09, 1.92], "La31": [3.02, 10.23, 2.89], "La32": [3.41, 8.79, 8.27], "La33": [8.03, 10.83, 11.3], "La34": [2.44, 7.03, 4.78], "La35": [10.4, 11.67, 1.53], "La36": [8.1, 8.89, 1.88], "La37": [10.56, 2.59, 7.92], "La38": [-0.41, 4.47, 4.18], "La39": [3.42, 0.09, 6.18], "La40": [2.16, 7.85, -0.99], "La41": [5.42, 6.02, 7.64], "O42": [1.22, 5.28, 5.9], "O43": [2.26, 9.37, 10.19], "O44": [12.27, 3.6, 2.28], "O45": [11.42, 0.79, 2.72], "O46": [8.13, 8.54, 11.21], "O47": [9.83, 7.42, 1.35], "O48": [8.14, 11.16, 1.25], "O49": [3.04, 2.19, 5.17], "O50": [7.15, 7.37, 3.6], "O51": [9.23, 4.46, 3.45], "O52": [9.61, 6.99, 8.87], "O53": [2.68, 3.68, -0.59], "O54": [0.21, 11.49, 8.22], "O55": [11.57, 2.82, 5.55], "O56": [4.14, 5.89, 12.44], "O57": [7.67, 10.12, 3.98], "O58": [8.8, 4.18, 7.06], "O59": [11.78, 2.26, 10.63], "O60": [3.45, 11.12, 7.32], "O61": [9.78, 4.99, 11.3], "O62": [6.14, 4.03, 8.84], "O63": [3.19, -0.22, 2.12], "O64": [0.87, 6.11, 3.08], "O65": [4.05, 6.95, 9.64], "O66": [11.14, 9.86, 0.01], "O67": [1.39, 9.01, 4.0], "O68": [4.2, 7.62, 6.37], "O69": [7.09, 7.39, 6.56], "O70": [13.69, 14.31, 7.12], "O71": [5.5, 10.52, 0.1], "O72": [5.76, 9.51, 9.17], "O73": [6.49, 4.34, 2.66], "O74": [6.12, 1.35, 4.09], "O75": [7.22, -0.28, 10.12], "O76": [0.99, 5.61, 12.44], "O77": [6.4, 1.03, 0.96], "O78": [5.87, 2.76, 11.55], "O79": [8.88, 1.02, 6.71], "O80": [3.78, -0.25, 10.81], "O81": [12.29, 7.08, 9.96], "O82": [5.61, 0.5, 7.2], "O83": [6.84, 6.63, 9.42], "O84": [1.34, 8.31, 6.98], "O85": [6.98, 7.05, 0.62], "O86": [3.42, 2.74, 2.22], "O87": [8.81, 0.43, 3.86], "O88": [9.71, -0.54, 12.38], "O89": [10.12, 6.95, 5.48], "O90": [10.69, 11.2, 5.74], "O91": [6.01, 4.39, 5.95], "O92": [0.95, -0.69, 11.87], "O93": [3.63, 5.39, 3.43], "O94": [8.66, 2.35, 9.26], "O95": [4.29, 8.31, 3.43], "O96": [7.96, 10.53, 6.83], "O97": [9.0, 3.03, 0.78], "O98": [5.02, 11.23, 4.12], "O99": [2.27, 9.46, 0.83], "O100": [10.22, 9.7, 2.94], "O101": [9.67, 10.15, 9.38], "O102": [11.62, 4.51, 8.41], "O103": [2.73, 4.11, 9.02], "O104": [1.92, 11.98, 4.32], "Ir105": [11.33, 1.46, 12.9]}}, "gap_in_hse06_ev": 4.81, "gap_in_r2scan_ev": 3.78, "levels": [{"charges": "+2/+1", "above_valence_edge_in_hse06_ev": 2.02, "below_conduction_edge_in_hse06_ev": 2.79, "above_valence_edge_in_r2scan_ev": 1.44}, {"charges": "+1/0", "above_valence_edge_in_hse06_ev": 1.72, "below_conduction_edge_in_hse06_ev": 3.1, "above_valence_edge_in_r2scan_ev": 1.25}, {"charges": "0/−1", "above_valence_edge_in_hse06_ev": 2.38, "below_conduction_edge_in_hse06_ev": 2.43, "above_valence_edge_in_r2scan_ev": 1.67}, {"charges": "−1/−2", "above_valence_edge_in_hse06_ev": 3.07, "below_conduction_edge_in_hse06_ev": 1.74, "above_valence_edge_in_r2scan_ev": 2.29}, {"charges": "+2/0", "above_valence_edge_in_hse06_ev": 1.87, "below_conduction_edge_in_hse06_ev": 2.95, "above_valence_edge_in_r2scan_ev": 1.35}], "vertical_levels": [{"from_charge": "+2", "to_charge": "+1", "above_valence_edge_in_hse06_ev": 2.97, "below_conduction_edge_in_hse06_ev": 1.84}, {"from_charge": "+1", "to_charge": "+2", "above_valence_edge_in_hse06_ev": 0.93, "below_conduction_edge_in_hse06_ev": 3.88}, {"from_charge": "+1", "to_charge": "0", "above_valence_edge_in_hse06_ev": 3.56, "below_conduction_edge_in_hse06_ev": 1.26}, {"from_charge": "0", "to_charge": "+1", "above_valence_edge_in_hse06_ev": 0.44, "below_conduction_edge_in_hse06_ev": 4.37}, {"from_charge": "0", "to_charge": "−1", "above_valence_edge_in_hse06_ev": 3.48, "below_conduction_edge_in_hse06_ev": 1.34}, {"from_charge": "−1", "to_charge": "0", "above_valence_edge_in_hse06_ev": 1.31, "below_conduction_edge_in_hse06_ev": 3.5}, {"from_charge": "−1", "to_charge": "−2", "above_valence_edge_in_hse06_ev": 4.01, "below_conduction_edge_in_hse06_ev": 0.8}, {"from_charge": "−2", "to_charge": "−1", "above_valence_edge_in_hse06_ev": 2.04, "below_conduction_edge_in_hse06_ev": 2.78}], "u_by_charge_in_hse06_ev": {"+1": -0.3, "0": 0.67, "−1": 0.69}, "states_in_hse06": [{"charge": "+2", "unpaired_electrons": 2, "carriers": "on or beside the defect", "lowest_of_the_charges_tried_at_fermi_levels": "below 1.87 eV", "formation_energy_in_r2scan_ev": 5.36, "correction_included_in_hse06_ev": 0.04, "bonds_of_the_added_Ir": "O at 1.87, O at 1.98, O at 2.00, O at 2.01, O at 2.07, O at 2.10 Å", "atoms_with_most_spin": [{"atom": "Ir105", "spin": 1.22}, {"atom": "O92", "spin": 0.35, "from_the_added_atom_angstrom": 1.9, "bonds": "Ir at 1.87, La at 2.65, La at 2.78, La at 3.04 Å"}, {"atom": "O97", "spin": 0.18, "from_the_added_atom_angstrom": 2.0, "bonds": "Ir at 1.98, La at 2.46, La at 2.47, La at 2.84 Å"}], "unpaired_electrons_tried_in_either_method": [0, 2, 4], "starts": {"HSE06": 1, "r²SCAN": 13}, "largest_force_ev_per_angstrom": 0.05, "relaxed_positions_of_atoms_that_moved_over_0.15_angstrom": {"La4": [2.05, 3.37, 7.11], "La5": [11.81, 8.31, 2.14], "La6": [4.41, 2.03, 0.12], "La7": [8.03, 1.67, 11.33], "La11": [1.62, -0.1, 9.72], "La14": [8.36, 5.02, 9.47], "La15": [11.72, 6.86, 7.86], "La16": [9.42, 9.23, 5.06], "La17": [0.29, 3.46, 11.08], "La18": [1.79, 1.28, 2.87], "La22": [10.36, 7.27, 11.32], "La25": [11.73, 10.38, 10.4], "La27": [1.03, 10.33, 5.95], "La28": [3.64, 10.69, 11.8], "La30": [6.13, 12.07, 2.0], "La32": [3.11, 8.79, 8.25], "La37": [10.42, 2.87, 7.82], "La38": [-0.49, 4.62, 4.4], "O43": [2.29, 10.14, 10.0], "O44": [12.19, 3.37, 1.29], "O45": [11.19, 1.15, 2.66], "O46": [8.31, 8.44, 11.47], "O48": [8.27, 11.21, 1.17], "O49": [2.93, 2.14, 5.07], "O52": [9.69, 6.93, 9.01], "O53": [2.69, 3.69, -0.86], "O54": [0.25, 11.31, 8.11], "O55": [11.42, 2.9, 5.7], "O56": [3.9, 5.66, 12.57], "O57": [7.58, 10.21, 3.91], "O58": [8.81, 4.33, 7.15], "O59": [11.54, 1.64, 11.08], "O60": [3.57, 11.02, 7.31], "O61": [9.76, 4.81, 11.43], "O63": [3.35, -0.27, 2.16], "O64": [0.84, 5.93, 3.04], "O65": [3.99, 7.31, 9.89], "O66": [11.26, 9.78, 0.16], "O69": [7.14, 7.54, 6.46], "O70": [14.12, 14.27, 7.38], "O71": [5.66, 10.49, 0.2], "O72": [6.32, 9.75, 9.58], "O75": [7.34, -0.17, 10.13], "O76": [0.82, 5.56, 12.27], "O78": [6.0, 2.8, 11.48], "O81": [12.34, 7.97, 9.91], "O83": [6.79, 6.75, 9.35], "O84": [1.28, 8.23, 6.86], "O86": [3.36, 2.76, 2.08], "O88": [10.17, -0.53, 12.4], "O92": [1.15, -0.32, 12.71], "O94": [8.66, 2.51, 9.3], "O97": [9.46, 2.69, 0.86], "O99": [2.53, 9.52, 0.69], "O102": [11.9, 4.43, 8.83], "O103": [3.5, 4.58, 8.34], "O104": [1.79, 11.96, 4.22], "Ir105": [11.33, 1.11, 13.01]}}, {"charge": "+1", "unpaired_electrons": 1, "carriers": "on or beside the defect", "formation_energy_in_r2scan_ev": 6.8, "correction_included_in_hse06_ev": -0.02, "bonds_of_the_added_Ir": "O at 1.97, O at 1.98, O at 2.09, O at 2.13, O at 2.14, O at 2.16 Å", "atoms_with_most_spin": [{"atom": "Ir105", "spin": 0.67}, {"atom": "O44", "spin": 0.17, "from_the_added_atom_angstrom": 2.0, "bonds": "Ir at 1.97, La at 2.64, La at 2.71, La at 2.74 Å"}], "other_minima": [{"uncorrected_energy_over_this_in_hse06_ev": 0.09, "unpaired_electrons": 3}], "unpaired_electrons_tried_in_either_method": [1, 3, 5], "starts": {"HSE06": 2, "r²SCAN": 22}, "largest_force_ev_per_angstrom": 0.024, "relaxed_positions_of_atoms_that_moved_over_0.15_angstrom": {"La6": [4.4, 2.05, 0.07], "La7": [8.09, 1.67, 11.31], "La11": [1.5, 0.07, 9.75], "La15": [11.72, 6.89, 7.9], "La17": [0.2, 3.48, 11.08], "La18": [1.72, 1.34, 2.9], "La23": [2.22, 4.8, 1.37], "La25": [11.76, 10.42, 10.43], "La37": [10.47, 2.83, 7.8], "La38": [-0.49, 4.64, 4.4], "La41": [5.31, 5.9, 7.6], "O43": [2.34, 9.53, 10.17], "O44": [12.21, 3.17, 1.18], "O45": [11.24, 1.02, 2.63], "O49": [2.92, 2.16, 5.02], "O53": [2.69, 3.69, -0.9], "O54": [0.29, 11.3, 8.24], "O55": [11.42, 2.86, 5.63], "O56": [3.92, 5.64, 12.57], "O59": [11.38, 1.71, 10.94], "O61": [9.72, 4.86, 11.4], "O64": [0.83, 5.92, 3.01], "O65": [3.99, 7.0, 9.82], "O70": [13.93, 14.31, 7.33], "O76": [0.84, 5.56, 12.3], "O78": [6.01, 2.79, 11.45], "O81": [12.14, 7.85, 10.01], "O86": [3.36, 2.75, 2.04], "O92": [0.85, -0.7, 12.28], "O97": [9.32, 2.86, 0.87], "O102": [11.86, 4.45, 8.82], "O103": [3.56, 4.44, 8.25], "Ir105": [11.21, 1.05, 12.91]}}, {"charge": "0", "unpaired_electrons": 2, "carriers": "on or beside the defect", "lowest_of_the_charges_tried_at_fermi_levels": "above 1.87 eV and below 2.38 eV", "formation_energy_in_r2scan_ev": 8.05, "bonds_of_the_added_Ir": "O at 1.89, O at 1.89, O at 2.02, O at 2.03 Å", "atoms_with_most_spin": [{"atom": "Ir105", "spin": 1.28}, {"atom": "O44", "spin": 0.32, "from_the_added_atom_angstrom": 1.9, "bonds": "Ir at 1.89, La at 2.58, La at 2.58, La at 3.04 Å"}, {"atom": "O88", "spin": 0.3, "from_the_added_atom_angstrom": 1.9, "bonds": "Ir at 1.89, La at 2.65, La at 2.65, La at 2.83, La at 3.08 Å"}], "other_minima": [{"uncorrected_energy_over_this_in_hse06_ev": 0.55, "unpaired_electrons": 0}], "unpaired_electrons_tried_in_either_method": [0, 2, 4], "starts": {"HSE06": 2, "r²SCAN": 25}, "largest_force_ev_per_angstrom": 0.012, "relaxed_positions_of_atoms_that_moved_over_0.15_angstrom": {"La3": [8.01, 2.46, 2.89], "La4": [2.04, 3.23, 7.31], "La5": [11.67, 8.25, 2.21], "La7": [7.74, 1.77, 11.26], "La8": [11.11, 0.69, 5.21], "La9": [6.1, 7.63, 11.27], "La11": [1.68, 0.06, 9.79], "La12": [5.65, 9.08, 5.06], "La13": [4.65, 3.33, 4.07], "La14": [8.49, 5.13, 9.32], "La15": [11.68, 6.95, 7.86], "La16": [9.28, 9.16, 5.15], "La17": [0.22, 3.59, 10.89], "La18": [1.41, 0.99, 1.81], "La20": [7.87, 5.77, 5.12], "La21": [8.04, 12.38, 4.84], "La24": [5.24, -0.78, 9.0], "La25": [11.88, 10.48, 10.39], "La27": [0.94, 10.17, 6.09], "La28": [4.08, 10.38, 11.49], "La31": [2.82, 10.23, 2.8], "La36": [7.96, 8.99, 1.81], "La37": [10.49, 2.89, 7.86], "La38": [-0.47, 4.58, 4.56], "La39": [3.65, 0.06, 6.06], "La40": [2.08, 7.87, -0.86], "La41": [5.22, 5.73, 7.67], "O42": [1.22, 5.16, 6.15], "O43": [2.47, 10.12, 9.75], "O44": [11.72, 3.25, 0.84], "O45": [12.06, -0.08, 3.17], "O46": [8.29, 8.48, 11.44], "O48": [8.26, 11.31, 1.26], "O49": [3.34, 2.33, 5.68], "O52": [9.6, 7.2, 8.93], "O53": [2.57, 3.67, -0.75], "O55": [11.69, 2.85, 5.81], "O56": [3.82, 5.63, 12.66], "O57": [7.49, 10.26, 3.98], "O58": [8.79, 4.38, 7.05], "O59": [12.42, 2.45, 9.24], "O60": [4.6, 10.34, 6.88], "O62": [6.29, 4.0, 8.97], "O63": [3.4, -0.2, 1.61], "O64": [0.75, 5.84, 3.07], "O65": [4.02, 7.26, 9.98], "O66": [11.3, 9.83, 0.2], "O67": [1.27, 8.84, 3.92], "O68": [4.29, 7.38, 6.33], "O69": [7.44, 7.83, 6.29], "O70": [15.44, 13.62, 7.74], "O71": [5.8, 10.16, 0.47], "O72": [6.07, 9.87, 9.81], "O74": [6.25, 1.3, 4.03], "O75": [7.29, -0.15, 10.07], "O76": [0.78, 5.56, 12.24], "O77": [6.3, 0.89, 0.75], "O79": [9.08, 1.15, 6.78], "O80": [3.84, -0.23, 10.97], "O81": [12.28, 8.09, 9.95], "O82": [6.01, 0.47, 7.05], "O83": [6.77, 6.76, 9.19], "O84": [1.56, 8.13, 6.91], "O85": [6.85, 6.84, 0.54], "O86": [3.04, 2.7, 2.19], "O87": [9.21, 0.64, 3.84], "O88": [9.7, -0.36, 12.32], "O92": [0.61, -0.39, 12.09], "O94": [8.74, 2.51, 9.32], "O95": [4.09, 8.26, 3.48], "O96": [8.18, 10.59, 6.89], "O98": [4.73, 11.17, 3.74], "O99": [2.62, 9.55, 0.57], "O100": [10.05, 9.66, 2.95], "O101": [9.7, 10.26, 9.52], "O102": [11.37, 4.91, 8.92], "O103": [3.4, 4.54, 8.53], "O104": [1.97, 11.8, 4.96], "Ir105": [10.74, 1.18, 12.67]}}, {"charge": "−1", "unpaired_electrons": 1, "carriers": "on or beside the defect", "lowest_of_the_charges_tried_at_fermi_levels": "above 2.38 eV and below 3.07 eV", "formation_energy_in_r2scan_ev": 9.72, "correction_included_in_hse06_ev": 0.1, "bonds_of_the_added_Ir": "O at 1.99, O at 2.03, O at 2.04, O at 2.04 Å", "atoms_with_most_spin": [{"atom": "Ir105", "spin": 0.73}], "unpaired_electrons_tried_in_either_method": [1, 3], "starts": {"HSE06": 1, "r²SCAN": 28}, "largest_force_ev_per_angstrom": 0.038, "relaxed_positions_of_atoms_that_moved_over_0.15_angstrom": {"La1": [8.56, 5.46, 1.3], "La2": [9.61, 12.07, 7.96], "La4": [2.02, 3.28, 7.34], "La5": [11.64, 8.31, 2.21], "La8": [11.07, 0.7, 5.17], "La9": [6.09, 7.68, 11.25], "La10": [7.91, 8.76, 8.43], "La11": [1.68, 0.12, 9.85], "La12": [5.61, 9.09, 5.04], "La13": [4.6, 3.36, 4.07], "La14": [8.48, 5.15, 9.29], "La15": [11.64, 6.97, 7.86], "La16": [9.27, 9.2, 5.15], "La17": [0.04, 3.52, 10.96], "La18": [1.37, 1.05, 1.79], "La20": [7.83, 5.79, 5.1], "La21": [8.01, 12.4, 4.85], "La23": [2.07, 4.73, 1.41], "La24": [5.23, -0.77, 9.02], "La25": [11.86, 10.54, 10.39], "La26": [5.17, 6.51, 2.25], "La27": [0.93, 10.22, 6.14], "La28": [4.02, 10.4, 11.5], "La31": [2.75, 10.28, 2.81], "La36": [7.95, 9.01, 1.81], "La37": [10.48, 2.91, 7.82], "La38": [-0.51, 4.61, 4.53], "La39": [3.64, 0.09, 6.08], "La40": [2.05, 7.84, -0.86], "La41": [5.2, 5.75, 7.66], "O42": [1.19, 5.18, 6.16], "O43": [2.45, 10.21, 9.69], "O44": [11.93, 3.35, 0.88], "O45": [12.03, -0.08, 3.17], "O46": [8.29, 8.51, 11.46], "O47": [9.67, 7.44, 1.34], "O48": [8.22, 11.32, 1.26], "O49": [3.32, 2.37, 5.73], "O50": [7.09, 7.38, 3.43], "O51": [9.22, 4.62, 3.55], "O52": [9.56, 7.23, 8.93], "O53": [2.72, 3.58, -0.73], "O55": [11.66, 2.87, 5.76], "O56": [3.76, 5.61, 12.65], "O57": [7.45, 10.28, 3.97], "O58": [8.77, 4.39, 7.02], "O59": [12.42, 2.5, 9.22], "O60": [4.6, 10.34, 6.87], "O61": [9.61, 4.95, 11.39], "O62": [6.28, 4.03, 8.92], "O63": [3.41, -0.18, 1.61], "O64": [0.72, 5.89, 3.05], "O65": [3.99, 7.37, 10.02], "O66": [11.25, 9.85, 0.19], "O67": [1.23, 8.89, 3.94], "O68": [4.25, 7.4, 6.32], "O69": [7.41, 7.86, 6.27], "O70": [15.43, 13.59, 7.77], "O71": [5.75, 10.19, 0.45], "O72": [6.09, 9.88, 9.8], "O75": [7.26, -0.13, 10.11], "O76": [0.73, 5.5, 12.17], "O79": [9.06, 1.16, 6.77], "O80": [3.88, -0.22, 11.01], "O81": [12.27, 8.12, 9.95], "O82": [5.99, 0.49, 7.07], "O83": [6.74, 6.79, 9.18], "O84": [1.52, 8.16, 6.91], "O85": [6.78, 6.88, 0.54], "O86": [3.07, 2.71, 2.2], "O87": [9.16, 0.65, 3.82], "O88": [9.63, -0.34, 12.3], "O92": [0.63, -0.42, 12.1], "O94": [8.76, 2.53, 9.3], "O95": [4.04, 8.28, 3.47], "O96": [8.17, 10.63, 6.89], "O98": [4.68, 11.18, 3.76], "O99": [2.54, 9.55, 0.58], "O100": [10.02, 9.69, 2.96], "O101": [9.67, 10.27, 9.5], "O102": [11.25, 4.93, 8.92], "O103": [3.39, 4.59, 8.56], "O104": [1.94, 11.84, 4.96], "Ir105": [10.8, 1.22, 12.69]}}, {"charge": "−2", "unpaired_electrons": 0, "carriers": "on or beside the defect", "lowest_of_the_charges_tried_at_fermi_levels": "above 3.07 eV", "formation_energy_in_r2scan_ev": 12.01, "correction_included_in_hse06_ev": 0.33, "bonds_of_the_added_Ir": "O at 2.09, O at 2.10, O at 2.12, O at 2.15 Å", "other_minima": [{"uncorrected_energy_over_this_in_hse06_ev": 1.05, "unpaired_electrons": 2}], "unpaired_electrons_tried_in_either_method": [0, 2, 4], "starts": {"HSE06": 2, "r²SCAN": 22}, "largest_force_ev_per_angstrom": 0.009, "relaxed_positions_of_atoms_that_moved_over_0.15_angstrom": {"La1": [8.52, 5.47, 1.31], "La2": [9.6, 12.08, 7.95], "La4": [2.02, 3.26, 7.34], "La5": [11.64, 8.33, 2.21], "La6": [4.37, 1.96, 0.3], "La8": [11.07, 0.67, 5.16], "La9": [6.07, 7.7, 11.23], "La10": [7.9, 8.77, 8.42], "La11": [1.66, 0.16, 9.9], "La12": [5.61, 9.09, 5.02], "La13": [4.6, 3.35, 4.06], "La14": [8.47, 5.15, 9.29], "La15": [11.64, 6.95, 7.88], "La16": [9.29, 9.21, 5.15], "La17": [-0.06, 3.46, 11.02], "La18": [1.31, 1.08, 1.75], "La20": [7.83, 5.79, 5.1], "La21": [7.99, 12.39, 4.83], "La23": [2.03, 4.7, 1.4], "La24": [5.21, -0.77, 9.03], "La26": [5.14, 6.51, 2.24], "La27": [0.96, 10.24, 6.21], "La28": [3.96, 10.42, 11.51], "La29": [4.42, 4.27, 10.69], "La31": [2.72, 10.3, 2.82], "La36": [7.95, 9.01, 1.81], "La37": [10.48, 2.91, 7.82], "La38": [-0.51, 4.61, 4.52], "La39": [3.64, 0.08, 6.08], "La40": [2.03, 7.82, -0.86], "La41": [5.18, 5.73, 7.66], "O42": [1.17, 5.17, 6.17], "O43": [2.44, 10.2, 9.65], "O44": [11.97, 3.47, 0.97], "O45": [12.04, -0.1, 3.16], "O46": [8.28, 8.52, 11.43], "O47": [9.67, 7.45, 1.34], "O48": [8.22, 11.3, 1.26], "O49": [3.32, 2.36, 5.73], "O50": [7.07, 7.37, 3.42], "O51": [9.2, 4.62, 3.57], "O52": [9.55, 7.23, 8.92], "O53": [2.77, 3.53, -0.73], "O55": [11.65, 2.85, 5.75], "O56": [3.74, 5.59, 12.64], "O57": [7.45, 10.27, 3.97], "O58": [8.76, 4.38, 7.01], "O59": [12.42, 2.52, 9.22], "O60": [4.59, 10.36, 6.84], "O61": [9.56, 4.96, 11.39], "O62": [6.27, 4.03, 8.92], "O63": [3.41, -0.16, 1.61], "O64": [0.72, 5.91, 3.06], "O65": [3.98, 7.33, 10.01], "O66": [11.24, 9.84, 0.18], "O67": [1.22, 8.89, 3.95], "O68": [4.26, 7.4, 6.32], "O69": [7.43, 7.88, 6.25], "O70": [15.4, 13.59, 7.77], "O71": [5.73, 10.23, 0.4], "O72": [6.02, 9.84, 9.73], "O76": [0.71, 5.48, 12.15], "O79": [9.04, 1.15, 6.76], "O80": [3.89, -0.22, 11.01], "O81": [12.25, 8.09, 9.96], "O82": [5.98, 0.49, 7.07], "O83": [6.73, 6.79, 9.15], "O84": [1.53, 8.15, 6.93], "O85": [6.75, 6.91, 0.54], "O86": [3.09, 2.71, 2.19], "O87": [9.16, 0.63, 3.82], "O88": [9.64, -0.44, 12.27], "O92": [0.67, -0.51, 12.09], "O94": [8.76, 2.52, 9.3], "O95": [4.03, 8.28, 3.46], "O96": [8.17, 10.64, 6.86], "O98": [4.68, 11.18, 3.75], "O99": [2.52, 9.53, 0.59], "O100": [10.02, 9.68, 2.97], "O102": [11.18, 4.92, 8.92], "O103": [3.39, 4.56, 8.56], "O104": [1.95, 11.82, 4.96], "Ir105": [10.81, 1.23, 12.69]}}]}